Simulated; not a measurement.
{"material": "amorphous SiO₂/largely crystalline HfO₂ with an oxide layer of 75% Ta and 25% V", "family": "dipole layers between amorphous silica and largely crystalline hafnia", "design": {"dopant": "Ta", "codopant": "V", "share": 25}, "added_cations_1e14_per_cm2": {"Ta": 5.44, "V": 1.81}, "method": "Learned potentials made this structure. NEP89 quenched the two films, and PET-MAD relaxed them, and then, with every mass set to 25 u, melted the middle of the stack at 5000 K, held it at 3200 K for 4.5 ps, cooled it to 1400 K in 9 ps and then to 100 K, and relaxed it. r²SCAN at 500 eV (PAW, Γ point, dipole correction) then relaxed it for up to 12 steps, towards 0.12 eV/Å. Atoms tagged 0 stayed where the potentials put them, and those tagged 2 moved as one body. The undoped stacks' and crystalline oxides' values were calculated beforehand in the DFT code, with the same PAW files. A threshold shift is the vacuum step of a blank, which is the same stack with a layer of HfO₂, less this stack's.", "check_against_measurements": "This method missed its check: for six elements, differences between mean shifts were 0.32 V off, where 0.25 was allowed and predicting no change gives 0.44. That supports a large change's direction, and not its size. The other quantities are unchecked. No measured shift was compared for V.", "limits": "There is no silicon channel, gate metal or fixed charge, and the layer was put at the interface by hand. The potentials have no explicit long-range electrostatics. PET-MAD's energies favour large dipoles more than r²SCAN's do, so it probably exaggerates differences between layers. The slab's free faces can set its gap. The melt's height is fixed by an assumed volume for each oxide, which the added thickness mostly repeats.", "note": "This is one small glass. Its step scatters from glass to glass by 0.6 to 1.2 V, depending on the layer, so only the mean of many is a prediction. A state's shares are as the DFT code divides it among the atoms, and another division would give other shares.", "zero_of_the_shifts": "The blank only adds HfO₂ to HfO₂, which should shift nothing, yet its vacuum step lies 0.26 ± 0.05 V from that of the stack with no layer, for an unknown cause. So the zero of these shifts is unsure by about that much, and those from the blank were mostly more negative than the measured ones. This layer's mean shift is negative from the blank and positive from the stack with no layer, so the calculation doesn't show which way it moves a threshold.", "threshold_shift_of_all_cells_V": {"mean": -0.199, "standard_error": 0.051, "cells": 126, "mean_from_the_stack_with_no_layer": 0.058}, "r2SCAN": {"vacuum_step_hafnia_less_silica_eV": -1.081, "slab_gap_eV": 2.574, "highest_filled_state_shares": {"O": 0.95, "Si": 0.0, "Hf": 0.05, "Ta": 0.0, "V": 0.0}, "lowest_empty_state_shares": {"O": 0.28, "Si": 0.01, "Hf": 0.02, "Ta": 0.09, "V": 0.6}, "threshold_shift_V": -0.209, "largest_force_left_eV_per_angstrom": 0.109, "dopants": {"Ta": {"effective_coordination_number": 5.06, "oxygen_bond_angstrom": 1.927, "share_of_its_oxygens_on_Si": 0.07, "share_of_its_oxygens_on_Hf": 0.7}, "V": {"effective_coordination_number": 3.87, "oxygen_bond_angstrom": 1.706, "share_of_its_oxygens_on_Si": 0.25, "share_of_its_oxygens_on_Hf": 0.38}}, "Si_O_Si_bridges": 46, "oxygens_on_one_Si": 4, "O_O_bonds": 0}, "structure_from_the_learned_potentials": {"cell_angstrom": [10.5, 10.5, 30.0], "elements": "O Si O Si O O O Si Si Si Si O O O O O O O Si O O O O O O O O Si Si O O O Si Si Si Si O O O O O Si O Si Si O O Si O O O Si Si Si O O Si O O O O O O O O O O Si Si O O Si O O O Hf Hf O O O O Hf Hf O O Hf O O O Hf Hf O Hf O O O O O O Hf Hf Hf O Hf Hf O O O O O O O O O Hf Hf Hf O O O O Hf Hf O O O Hf O O Hf O Hf Hf O Hf O O O O Hf O O O O O O O O Ta O O V O O O Ta O V O Ta O O O O O O O O Ta O Ta Ta", "tags": "0001110010001000011100110010001011000011000011100001111111001111101111101221112211222212211111211122221112111111111222212222221111212121221222221111111111111111111111111111", "positions_angstrom": [[5.39, 8.342, 5.864], [2.246, 3.444, 5.948], [2.34, 6.485, 7.932], [2.512, 9.064, 11.57], [9.064, 5.235, 10.71], [6.583, 9.314, 12.418], [1.194, 2.421, 5.23], [0.856, 8.887, 6.446], [7.749, 4.501, 10.103], [4.861, 2.137, 6.562], [2.404, 6.354, 6.302], [0.125, 1.775, 7.555], [8.905, 9.417, 10.907], [1.341, 10.381, 6.008], [5.27, 7.155, 8.179], [6.27, 3.005, 6.574], [5.158, 4.375, 8.422], [3.138, 3.843, 9.812], [1.821, 1.429, 11.235], [5.649, 6.85, 12.596], [3.773, 2.955, 5.655], [7.704, 4.504, 8.458], [9.188, 10.058, 13.297], [3.914, 5.028, 11.963], [3.962, 6.274, 5.934], [1.108, 8.76, 8.044], [2.338, 8.101, 10.256], [6.443, 4.4, 7.427], [5.823, 9.786, 6.477], [7.312, 9.922, 5.888], [7.124, 0.506, 10.049], [1.628, 7.661, 5.708], [5.52, 5.317, 12.097], [6.712, 1.844, 10.871], [0.986, 2.712, 8.535], [5.941, 8.342, 9.035], [6.418, 5.698, 6.435], [5.719, 9.681, 8.106], [2.775, 0.126, 11.195], [1.132, 9.05, 12.466], [4.353, 1.982, 8.113], [0.433, 1.247, 6.052], [5.031, 0.62, 6.004], [8.786, 10.09, 6.441], [0.267, 10.32, 13.035], [5.191, 8.391, 10.433], [3.806, 8.687, 12.497], [1.553, 7.498, 8.945], [9.752, 8.802, 6.178], [9.444, 0.815, 5.589], [1.853, 4.984, 5.612], [2.704, 4.173, 11.334], [0.093, 5.18, 10.181], [5.325, 8.327, 12.041], [0.442, 1.056, 12.004], [2.482, 2.705, 12.01], [8.218, 9.116, 12.38], [5.289, 2.48, 10.412], [0.121, 3.906, 9.182], [8.699, 10.322, 8.056], [7.528, 8.33, 9.219], [6.416, 5.208, 10.732], [9.282, 8.332, 15.476], [0.313, 6.623, 9.49], [1.507, 1.747, 9.698], [2.088, 3.343, 7.546], [1.282, 4.971, 11.295], [8.131, 9.836, 9.51], [4.462, 3.16, 9.203], [7.848, 2.953, 10.566], [6.575, 1.652, 12.463], [5.295, 6.881, 6.577], [8.364, 4.142, 17.292], [7.882, 0.501, 24.766], [7.554, 9.251, 22.953], [2.055, 3.786, 19.434], [7.256, 4.075, 19.233], [0.891, 7.511, 21.114], [10.323, 0.506, 24.715], [5.025, 9.258, 22.756], [1.215, 7.669, 17.257], [5.137, 7.042, 17.075], [1.191, 4.001, 23.241], [2.631, 4.0, 24.768], [5.072, 7.506, 24.715], [9.028, 5.752, 24.341], [8.905, 7.342, 20.929], [7.882, 4.001, 24.77], [2.304, 2.251, 22.954], [9.844, 2.327, 20.735], [4.859, 5.72, 20.666], [3.09, 2.021, 18.837], [4.172, 2.802, 17.139], [3.635, 7.436, 20.794], [2.632, 0.5, 24.768], [8.89, 0.55, 20.938], [8.858, 10.49, 17.955], [3.164, 9.589, 19.502], [7.554, 2.253, 22.954], [3.776, 5.751, 24.342], [3.777, 9.25, 24.341], [6.441, 4.003, 23.243], [8.552, 5.693, 19.23], [10.078, 5.661, 20.644], [9.805, 9.212, 20.821], [2.304, 9.251, 22.953], [8.621, 7.813, 17.936], [6.068, 0.255, 20.688], [6.282, 4.318, 20.998], [0.555, 2.316, 19.124], [6.086, 5.945, 18.794], [8.883, 4.033, 20.896], [2.261, 2.443, 15.776], [10.163, 2.267, 15.983], [1.753, 0.568, 19.174], [1.19, 0.501, 23.242], [9.028, 2.252, 24.343], [10.323, 4.007, 24.712], [10.277, 2.258, 22.757], [5.67, 3.352, 18.212], [7.882, 7.501, 24.767], [1.192, 7.502, 23.24], [9.027, 9.251, 24.342], [2.632, 7.5, 24.766], [10.276, 9.261, 22.756], [10.275, 5.76, 22.756], [4.941, 9.064, 20.48], [6.47, 0.779, 14.917], [3.493, 4.396, 20.532], [2.085, 7.732, 19.484], [2.304, 5.75, 22.953], [10.015, 9.021, 17.261], [6.441, 7.502, 23.242], [0.978, 0.497, 21.05], [6.441, 0.501, 23.241], [6.219, 7.464, 21.07], [7.554, 5.751, 22.955], [10.323, 7.506, 24.712], [0.88, 3.971, 21.126], [3.777, 2.25, 24.343], [5.026, 2.257, 22.759], [5.072, 4.005, 24.714], [5.072, 0.503, 24.714], [5.025, 5.76, 22.758], [0.627, 4.966, 16.192], [1.094, 0.21, 17.189], [6.122, 4.273, 13.153], [6.232, 0.541, 17.908], [6.49, 2.654, 14.118], [8.131, 2.249, 19.343], [1.132, 5.714, 19.108], [8.277, 7.141, 14.79], [7.938, 9.17, 19.933], [8.182, 3.165, 14.632], [0.952, 0.268, 14.442], [7.532, 0.463, 19.314], [2.874, 4.323, 17.604], [1.082, 1.338, 15.828], [0.498, 9.186, 19.17], [9.411, 4.06, 15.875], [6.862, 6.882, 15.712], [8.316, 7.632, 13.078], [5.02, 8.711, 16.038], [9.071, 5.65, 14.765], [3.582, 6.285, 15.838], [5.784, 8.38, 18.68], [5.192, 3.09, 15.397], [3.97, 0.821, 16.476], [7.535, 7.328, 19.404], [3.468, 6.799, 18.267], [5.534, 10.47, 16.285], [2.094, 5.992, 16.9]]}, "structure_after_r2SCAN": {"cell_angstrom": [10.5, 10.5, 30.0], "elements": "O Si O Si O O O Si Si Si Si O O O O O O O Si O O O O O O O O Si Si O O O Si Si Si Si O O O O O Si O Si Si O O Si O O O Si Si Si O O Si O O O O O O O O O O Si Si O O Si O O O Hf Hf O O O O Hf Hf O O Hf O O O Hf Hf O Hf O O O O O O Hf Hf Hf O Hf Hf O O O O O O O O O Hf Hf Hf O O O O Hf Hf O O O Hf O O Hf O Hf Hf O Hf O O O O Hf O O O O O O O O Ta O O V O O O Ta O V O Ta O O O O O O O O Ta O Ta Ta", "tags": "0001110010001000011100110010001011000011000011100001111111001111101111101221112211222212211111211122221112111111111222212222221111212121221222221111111111111111111111111111", "positions_angstrom": [[5.39, 8.342, 5.864], [2.246, 3.444, 5.948], [2.34, 6.485, 7.932], [2.591, 9.014, 11.544], [9.101, 5.194, 10.731], [6.695, 9.169, 12.456], [1.194, 2.421, 5.23], [0.856, 8.887, 6.446], [7.797, 4.458, 10.1], [4.861, 2.137, 6.562], [2.404, 6.354, 6.302], [0.125, 1.775, 7.555], [8.958, 9.347, 10.879], [1.341, 10.381, 6.008], [5.27, 7.155, 8.179], [6.27, 3.005, 6.574], [5.158, 4.375, 8.422], [3.189, 3.809, 9.847], [1.849, 1.377, 11.23], [5.7, 6.753, 12.615], [3.773, 2.955, 5.655], [7.704, 4.504, 8.458], [9.281, 9.956, 13.291], [4.019, 4.865, 12.059], [3.962, 6.274, 5.934], [1.108, 8.76, 8.044], [2.411, 8.074, 10.217], [6.443, 4.4, 7.427], [5.823, 9.786, 6.477], [7.312, 9.922, 5.888], [7.146, 0.437, 10.047], [1.628, 7.661, 5.708], [5.626, 5.2, 12.161], [6.783, 1.798, 10.84], [0.986, 2.712, 8.535], [5.941, 8.342, 9.035], [6.418, 5.698, 6.435], [5.719, 9.681, 8.106], [2.82, 0.083, 11.167], [1.201, 8.951, 12.413], [4.353, 1.982, 8.113], [0.433, 1.247, 6.052], [5.031, 0.62, 6.004], [8.786, 10.09, 6.441], [0.362, 10.207, 13.041], [5.254, 8.35, 10.458], [3.877, 8.634, 12.488], [1.553, 7.498, 8.945], [9.752, 8.802, 6.178], [9.444, 0.815, 5.589], [1.853, 4.984, 5.612], [2.767, 4.112, 11.374], [0.137, 5.161, 10.212], [5.401, 8.233, 12.062], [0.506, 0.97, 12.039], [2.5, 2.642, 12.023], [8.329, 9.004, 12.369], [5.36, 2.444, 10.396], [0.121, 3.906, 9.182], [8.699, 10.322, 8.056], [7.535, 8.305, 9.179], [6.455, 5.12, 10.75], [9.86, 8.109, 15.372], [0.339, 6.614, 9.53], [1.503, 1.745, 9.709], [2.088, 3.343, 7.546], [1.349, 4.933, 11.304], [8.163, 9.788, 9.503], [4.505, 3.142, 9.215], [7.924, 2.893, 10.501], [6.712, 1.58, 12.428], [5.295, 6.881, 6.577], [8.883, 4.038, 17.164], [8.588, 0.229, 24.731], [8.26, 8.979, 22.918], [2.712, 3.518, 19.42], [7.935, 3.808, 19.204], [1.581, 7.243, 21.073], [11.029, 0.234, 24.68], [5.732, 8.985, 22.722], [1.882, 7.42, 17.207], [5.752, 6.792, 17.041], [1.898, 3.729, 23.206], [3.338, 3.728, 24.733], [5.779, 7.233, 24.68], [9.734, 5.479, 24.306], [9.587, 7.077, 20.891], [8.588, 3.729, 24.735], [3.011, 1.979, 22.919], [10.516, 2.06, 20.71], [5.558, 5.464, 20.634], [3.75, 1.755, 18.87], [4.796, 2.538, 17.191], [4.323, 7.168, 20.743], [3.338, 0.228, 24.733], [9.568, 0.284, 20.881], [9.557, 10.206, 17.894], [3.832, 9.32, 19.456], [8.26, 1.98, 22.919], [4.483, 5.478, 24.308], [4.484, 8.977, 24.306], [7.148, 3.73, 23.208], [9.242, 5.417, 19.204], [10.756, 5.397, 20.619], [10.495, 8.948, 20.785], [3.01, 8.979, 22.918], [9.3, 7.528, 17.863], [6.752, -0.023, 20.583], [6.965, 4.048, 20.953], [1.222, 2.034, 19.101], [6.764, 5.683, 18.76], [9.56, 3.766, 20.881], [2.8, 2.076, 15.621], [10.681, 2.147, 16.041], [2.404, 0.286, 19.123], [1.897, 0.229, 23.207], [9.734, 1.979, 24.308], [11.029, 3.734, 24.677], [10.983, 1.986, 22.722], [6.323, 3.071, 18.207], [8.589, 7.229, 24.732], [1.898, 7.229, 23.205], [9.734, 8.979, 24.307], [3.338, 7.227, 24.731], [10.982, 8.988, 22.721], [10.982, 5.488, 22.721], [5.617, 8.802, 20.434], [6.951, 0.672, 14.854], [4.172, 4.166, 20.465], [2.767, 7.467, 19.447], [3.01, 5.478, 22.918], [10.679, 8.729, 17.172], [7.148, 7.229, 23.207], [1.662, 0.204, 21.008], [7.147, 0.228, 23.206], [6.914, 7.209, 21.027], [8.261, 5.478, 22.92], [11.029, 7.234, 24.677], [1.557, 3.702, 21.098], [4.483, 1.978, 24.308], [5.733, 1.985, 22.724], [5.778, 3.733, 24.679], [5.779, 0.23, 24.679], [5.732, 5.488, 22.723], [1.173, 4.79, 16.108], [1.713, -0.031, 17.129], [6.364, 4.197, 13.177], [6.965, 0.269, 17.803], [6.906, 2.557, 14.084], [8.84, 1.998, 19.265], [1.783, 5.444, 19.059], [8.818, 6.944, 14.69], [8.64, 8.904, 19.868], [8.647, 3.04, 14.51], [1.105, 0.067, 14.442], [8.238, 0.199, 19.237], [3.431, 4.001, 17.537], [1.528, 1.11, 15.8], [1.162, 8.91, 19.116], [9.929, 3.908, 15.757], [7.485, 6.638, 15.697], [8.543, 7.512, 13.024], [5.616, 8.462, 16.007], [9.656, 5.481, 14.56], [4.191, 6.006, 15.808], [6.444, 8.115, 18.638], [5.676, 2.943, 15.417], [4.6, 0.576, 16.542], [8.229, 7.063, 19.356], [4.113, 6.486, 18.234], [6.15, 10.233, 16.231], [2.692, 5.709, 16.855]]}, "run_times": ["melt and quench of 2 cells with the learned potential PET-MAD, 64 runs (172 atoms): 2,149 to 5,078 s each on 4 vCPUs (AMD EPYC, Intel Xeon).", "r²SCAN relaxation, 128 runs (172 atoms): 144 to 738 s each on 16 vCPUs (AMD EPYC, Intel Xeon).", "HSE06 single point, 4 runs (172 atoms): 580 to 1,245 s each on 16 vCPUs (AMD EPYC, Intel Xeon)."]}